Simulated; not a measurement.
{"film": "amorphous InGaZnO₄", "defect": "one H in an oxygen vacancy", "method": "Plane-wave PAW DFT in VASP 6.6.1, with the potentials In_d, Ga_d_GW, Zn, O and H, at 450 eV, in a periodic amorphous cell of about 72 metal atoms, made self-consistent at the one k-point (¼, ¼, ¼). Each run begins with a rough one in PBEsol, which in a charged cell gives a BRMIX warning, as it starts from neutral atoms. Every run is a single point at a structure that r²SCAN relaxed in our DFT code, in a cell that a learned potential had quenched. A defect's structure is a minimum from a search about one site. It needn't be the lowest there, nor its charge the stable one. The cell has one defect for about 100 O, and a uniform background cancels any charge. Its O are matched to the perfect film's by the least movement, which also names any vacant site, and a distance from the defect is from the nearest of that site and its H. r²SCAN and LAK are meta-GGAs, and HSE06 is a screened hybrid. A hyperfine coupling, as ESR or ENDOR sees it, is between the cell's one unpaired electron and a nucleus, with the atoms at rest, scalar relativity and no spin–orbit coupling. It has an isotropic (Fermi contact) part and a dipolar one, and its principal values include both. The core's polarisation is included for O, and left out for the metals. The nuclear g-factors are 5.586 for ¹H, −0.758 for ¹⁷O, 1.231 for ¹¹⁵In, 1.344 for ⁶⁹Ga and 0.350 for ⁶⁷Zn, from PySCF's table. An atom's spin is that within its own sphere, so the atoms' spins add up to less than one, and H's small sphere holds only about 37% of a neutral H atom's. The spread is the share of the atoms over which the spin lies, by the participation ratio of their spins' sizes. The pattern's standard deviation is that in field of all the ESR lines together, resolved splittings included, from the couplings of all the cell's In, Ga and H, taken as those isotopes, over all directions, at a g of 2 and in a much greater field. It isn't one line's width, and where one nucleus gives most of it, ESR may see separate lines. In, Ga and Zn count as bonded to O within 2.65, 2.35 and 2.5 Å, and to H within 2.45, 2.2 and 2.25, and H to O within 1.3.", "film's_making": "The film is modelled by 8 cubic, periodic and stoichiometric cells of 168 atoms, with no surface and no hydrogen of their own. A learned potential cooled each from a melt, at 10 K/ps from 1,900 to 700 K, at no pressure. r²SCAN relaxed the cells to zero pressure, though a cube keeps a shear stress of about 1 GPa, and aged them: it put a vacancy (neutral, and +2) or a proton at each O, or a hydride beside each metal atom, relaxed, undid that and relaxed again, and kept any form that was over 0.04 eV lower with no O–O or metal–metal bond. A wider search can still find lower ones. A sputtered or ALD film isn't made so, and its structure may differ.", "known_errors": "Such a form is almost never the stable one, and many sites have none. Of about 2,100, 99% lay over the mean of the two neighbouring charges in HSE06, and a neutral H atom by 1.7 to 3.2 eV. In eight small radicals in r²SCAN, each element's largest principal values were on average within 3% of those of PySCF with all electrons. In another, whose spin lies in a p orbital of O, r²SCAN's isotropic part there was 50% too large, and HSE06's 4%. At a Zn with spin in its d shell, the core's term that is left out can exceed the isotropic coupling. In six defects' cells in r²SCAN, four k-points moved the largest isotropic coupling by at most 3%, though in three the gap closed, so a larger cell, which wasn't tried, might not hold the electron so. LAK's and HSE06's values are at r²SCAN's structure, and would differ at their own. No second code has repeated a film.", "lab_check": "Against the largest principal values at ten nuclei, of interstitial Zn in ZnSe, H in CaF₂, muonium in MgO and the radicals ZnH, GaO and InO, HSE06's median miss was 5%, with eight within 30%, which passes our bars of 15% and three quarters. r²SCAN's was 5%, and LAK's 6%. But the only Ga and In among them, in GaO and InO, were 46 and 68% too small in HSE06, 30 and 44% in r²SCAN, and 10 and 12% in LAK. We found no measured coupling of a vacancy, or in a film.", "series": "Hyperfine couplings: single H atoms in oxygen vacancies in amorphous InGaZnO₄", "cell": {"name": "cell 2, site 136, from a later search", "atoms_with_no_defect": "In24 Ga24 Zn24 O96", "side_Å": 12.93, "film's_density_g/cm³": 5.84}, "charge": "0", "hydrogen_is": "H on metal", "metals_about_the_vacant_site_in_the_perfect_film": "GaZn2", "atoms_within_4_Å_of_the_defect_or_described_below,_by_their_numbers_in_this_cell,_xyz_in_Å": "the vacant site: 0.35 0.17 -0.54; H 167: 0.00 0.00 0.00; Zn 71: 0.98 -1.29 0.55; Zn 51: -1.60 0.64 0.36; Ga 32: 1.01 0.05 -2.33; O 165: -0.02 -2.77 -0.49; O 113: 1.81 -1.66 -2.25; O 138: -2.68 -0.69 -0.88; O 92: 0.94 -1.31 2.45; O 114: -1.60 1.17 2.18; O 77: -0.29 -0.23 -3.61; O 123: 0.98 2.74 1.27; Zn 49: -1.80 -2.27 -1.53; O 133: -2.62 1.96 -0.72; O 121: 2.69 0.77 -2.97; O 152: 3.02 -1.76 0.49; Zn 65: -0.08 2.01 2.93; O 95: 3.32 0.60 1.77; Ga 43: 1.32 -3.31 -1.71; Zn 52: 3.55 1.94 -1.63; Ga 35: 2.74 2.32 1.63; In 7: 2.83 2.31 -4.42; In 1: 1.43 2.18 5.65", "about_this_form": ["In r²SCAN this form's highest filled level lies over the conduction edge or within 0.3 eV of it, so in a larger cell the band may take its electrons."], "electrons": "one more than O²⁻, OH⁻, H⁻ and H₂ need", "spin's_spread": {"r²SCAN": 0.027, "LAK": 0.026, "HSE06": 0.022}, "atom_with_the_most_spin_in_its_sphere": {"r²SCAN": "Ga 32", "LAK": "Ga 32", "HSE06": "Ga 32"}, "nuclei,_which_are_any_H_and_the_atoms_with_the_most_spin_or_contact_density": [{"nucleus": "¹H of atom 167", "neighbours_(and_how_many_O_each_metal_has)": "Zn at 1.71 Å (3 O), Zn at 1.76 Å (3 O); nearest O at 2.82 and 2.90 Å", "spin_in_s,_p_and_d": {"r²SCAN": "0.025 0.001 0.000", "LAK": "0.026 0.001 0.000", "HSE06": "0.023 0.001 0.000"}, "isotropic_coupling_MHz": {"r²SCAN": 101, "LAK": 103, "HSE06": 89}, "principal_values_MHz": {"r²SCAN": [95, 97, 110], "LAK": [97, 99, 113], "HSE06": [83, 84, 100]}}, {"nucleus": "⁶⁹Ga of atom 32", "neighbours": "O at 1.83, 1.89 and 1.94 Å; nearest metal Zn at 2.87 Å", "from_the_defect_Å": 1.92, "in_the_perfect_film": "O at 1.82, 1.83, 1.85 and 1.88 Å; nearest metal Zn at 3.05 Å", "moved_from_there_Å": 0.16, "spin_in_s,_p_and_d": {"r²SCAN": "0.173 0.107 -0.003", "LAK": "0.186 0.109 -0.005", "HSE06": "0.188 0.112 0.001"}, "isotropic_coupling_MHz": {"r²SCAN": 3436, "LAK": 3748, "HSE06": 3691}, "principal_values_MHz": {"r²SCAN": [3372, 3374, 3563], "LAK": [3677, 3680, 3888], "HSE06": [3621, 3623, 3829]}}, {"nucleus": "¹⁷O of atom 121", "neighbours_(and_how_many_O_each_metal_has)": "Ga at 1.94 Å (3 O), Zn at 1.97 Å (4 O), In at 2.12 Å (5 O), Zn at 2.14 Å (4 O)", "from_the_defect_Å": 3.43, "in_the_perfect_film": "Ga at 1.85 Å (4 O), Zn at 1.90 Å (4 O), In at 2.10 Å (5 O)", "moved_from_there_Å": 0.46, "spin_in_s,_p_and_d": {"r²SCAN": "0.013 0.052 0.000", "LAK": "0.012 0.061 0.000", "HSE06": "0.014 0.053 0.000"}, "isotropic_coupling_MHz": {"r²SCAN": -118, "LAK": -116, "HSE06": -125}, "principal_values_MHz": {"r²SCAN": [-107, -107, -139], "LAK": [-105, -105, -138], "HSE06": [-113, -114, -148]}}, {"nucleus": "¹⁷O of atom 77", "neighbours_(and_how_many_O_each_metal_has)": "Ga at 1.83 Å (3 O), Zn at 1.91 Å (4 O), Zn at 1.97 Å (4 O)", "from_the_defect_Å": 3.16, "in_the_perfect_film": "Ga at 1.82 Å (4 O), Zn at 1.91 Å (4 O), Zn at 1.97 Å (4 O)", "moved_from_there_Å": 0.07, "spin_in_s,_p_and_d": {"r²SCAN": "0.009 0.044 0.000", "LAK": "0.009 0.051 0.000", "HSE06": "0.010 0.045 0.000"}, "isotropic_coupling_MHz": {"r²SCAN": -85, "LAK": -87, "HSE06": -88}, "principal_values_MHz": {"r²SCAN": [-76, -76, -104], "LAK": [-78, -78, -107], "HSE06": [-78, -79, -108]}}, {"nucleus": "⁶⁷Zn of atom 51", "neighbours": "O at 1.90, 1.99 and 2.12 Å; H at 1.76 Å; nearest metal Ga at 2.86 Å", "from_the_defect_Å": 1.76, "in_the_perfect_film": "O at 1.91, 1.96, 1.99 and 2.24 Å; nearest metal Ga at 2.90 Å", "moved_from_there_Å": 0.33, "spin_in_s,_p_and_d": {"r²SCAN": "0.008 0.009 0.006", "LAK": "0.008 0.009 0.006", "HSE06": "0.008 0.009 0.005"}, "isotropic_coupling_MHz": {"r²SCAN": 35.0, "LAK": 36.5, "HSE06": 36.9}, "principal_values_MHz": {"r²SCAN": [32.1, 33.7, 39.3], "LAK": [33.4, 35.1, 41.1], "HSE06": [34.3, 35.5, 41.0]}}, {"nucleus": "¹¹⁵In of atom 7", "neighbours": "O at 2.09, 2.10, 2.12, 2.13 and 2.22 Å; nearest metal Zn at 2.91 Å", "from_the_defect_Å": 5.07, "in_the_perfect_film": "O at 2.09, 2.10, 2.10, 2.15 and 2.24 Å; nearest metal Zn at 2.92 Å", "moved_from_there_Å": 0.07, "spin_in_s,_p_and_d": {"r²SCAN": "0.008 0.002 0.001", "LAK": "0.006 0.002 0.000", "HSE06": "0.007 0.003 0.001"}, "isotropic_coupling_MHz": {"r²SCAN": 240, "LAK": 184, "HSE06": 203}, "principal_values_MHz": {"r²SCAN": [237, 237, 247], "LAK": [181, 181, 191], "HSE06": [199, 199, 210]}}, {"nucleus": "¹¹⁵In of atom 1", "neighbours": "O at 2.08, 2.10, 2.23, 2.26 and 2.28 Å; nearest metal Zn at 3.03 Å", "from_the_defect_Å": 6.22, "in_the_perfect_film": "O at 2.09, 2.10, 2.23, 2.24 and 2.25 Å; nearest metal Zn at 3.02 Å", "moved_from_there_Å": 0.05, "spin_in_s,_p_and_d": {"r²SCAN": "0.003 0.000 0.000", "LAK": "0.002 0.000 0.000", "HSE06": "0.002 0.000 0.000"}, "isotropic_coupling_MHz": {"r²SCAN": 91.9, "LAK": 62.3, "HSE06": 55.8}, "principal_values_MHz": {"r²SCAN": [91.5, 91.6, 92.6], "LAK": [62.0, 62.0, 62.9], "HSE06": [55.5, 55.5, 56.4]}}], "ESR_pattern's_standard_deviation_mT": {"whole": {"r²SCAN": 140.1, "LAK": 151.2, "HSE06": 149.1}, "without_the_nucleus_that_adds_most": {"r²SCAN": 28.1, "LAK": 20.9, "HSE06": 22.2}}, "run_times": ["r²SCAN single point with spin, and hyperfine couplings, in VASP (168 atoms): 2,278 s on 16 vCPUs (Intel Xeon).", "LAK single point with spin, and hyperfine couplings, in VASP (168 atoms): 2,854 s on 16 vCPUs (AMD EPYC).", "HSE06 single point with spin, and hyperfine couplings, in VASP (168 atoms): 3,355 s on 32 vCPUs (Intel Xeon)."]}